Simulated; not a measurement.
{"formula": "PdPtB", "space_group": "Pmn2_1", "property": "plasma frequency and Fermi velocity", "method": {"name": "r²SCAN", "program": "The DFT code and BoltzTraP2 26.3.1", "known_error": "In our tests on 28 metals, its plasma frequencies missed the measured ones by 13% in the median and were mostly too high, most of all in the magnets Fe and FeSn, at 1.7 and 2.6 times the measured."}, "notes": ["BoltzTraP2 interpolated the bands from 432 irreducible k-points. The sums over the Fermi surface are at 300 K, without spin–orbit coupling. The plasma frequency is Drude's, unscreened. All electrons are taken to have one mean free path λ, which isn't calculated. Correlations that make electrons heavier are left out."], "structure": {"cell": {"a": 3.223, "b": 5.321, "c": 4.523}, "sites": [["Pd", "2a", 0, 0.0882, 0], ["Pt", "2a", 0, 0.4079, 0.4922], ["B", "2a", 0, 0.7426, 0.7548]], "relaxed_in": "r²SCAN", "starting_structure": "a calculated one from the Open Quantum Materials Database"}, "values": {"plasma_frequency_eV": 5.58, "rms_fermi_velocity_1e5_m_per_s": 7.69, "resistivity_times_mean_free_path_1e-16_ohm_m2": 13.0, "lowest_plasma_frequency_eV": 4.19, "highest_plasma_frequency_eV": 6.65, "resistivity_times_mean_free_path_along_best_axis_1e-16_ohm_m2": 8.6, "resistivity_times_mean_free_path_along_worst_axis_1e-16_ohm_m2": 22.3}, "ground_state": {"method": "r²SCAN", "program": "dft", "energy_above_hull_meV_per_atom": 11, "magnetic_order": "none"}, "notes_on_the_results": {"notes": ["The plasma frequency is 6.65 eV along b, 5.63 along c and 4.19 along a, with a root mean square of 5.58. On their own k-mesh, these sums have 0.26 states per eV and atom at the Fermi level.", "The resistivity times λ is 8.60 × 10⁻¹⁶ Ω m² along b, 14.4 along c and 22.3 along a, with a harmonic mean of 13.0.", "The remaining notes are on the crystal's structure and ground state.", "The crystal lies 11 meV per atom above another structure of this formula, one from Alexandria in space group Pmn2_1 too but with its atoms arranged differently."]}, "run_times": {"this_property": ["r²SCAN single point with band energies, 2 runs (6 atoms, 540 k-points): 27 s (bands at 168 k-points) and 42 s (bands at 320 k-points) on 4 vCPUs (Intel Xeon).", "r²SCAN single point with band energies (6 atoms, 540 k-points, bands at 432 k-points): 13 s on 16 vCPUs (Intel Xeon).", "BoltzTraP2, band interpolation and Boltzmann transport, 2 runs (6 atoms, 2 bands): 6 s (168 irreducible k-points) and 7 s (432 irreducible k-points) on 4 vCPUs (AMD EPYC).", "Together these used 8.9 vCPU-minutes."]}}